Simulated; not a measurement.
{"formula": "K2BaMnV2O8", "space_group": "P-3m1", "property": "core-level shift in X-ray photoemission", "of": {"line": "K 2p", "reference": "potassium, in space group 229"}, "method": {"name": "r²SCAN without a U or spin–orbit coupling, with a core electron taken out of one atom in a supercell of 84 atoms, and the valence electrons relaxed (ΔSCF). Our own script subtracts the reference crystal's result", "program": "VASP 6.6.1, with our DFT code and pydefect 0.10.1 for a charged supercell's images", "known_error": "Our only tests on magnets were ten lines of Fe, Co, Ni, NiO, Co₃Sn₂S₂, CuBi₂O₄ and VN (to which r²SCAN gives moments), of which divalent Cu's lay 1.5 eV below the measured one, and the others from 0.7 below to 0.4 above, while in ionic oxides without moments most lines were about 1 eV too high."}, "notes": ["The hole leaves the supercell charged. The screening part includes a correction of +0.46 eV for its periodic images, with the electrons' permittivity of 3.7 to 3.8 that our DFT code gives in PBEsol+U.", "Counted from the valence band's top, as the known error's measurements of such crystals are too, a shift tells as much of that top as of the atom's charge. Counted from the Fermi level, as most spectra are, the line would lie higher by up to that top's real distance from the conduction band. The top is r²SCAN's, whose error differs between kinds of state, so a small shift between two crystals with unlike tops may be the functional's.", "A positive shift is a higher binding energy than the reference's. The initial-state part is from the level's depth in the ground state, and the screening part is positive where the hole is screened less well than in the reference. Satellites, vibrations and surfaces are left out.", "The level's depth is from the crystal's own cell, and the screening part from two runs of the supercell with the same settings, with the hole and without. There the hole's atom is a species of its own, and the others may have softer PAW files.", "The reference was calculated at its measured structure.", "The remaining notes are on the crystal's structure and ground state.", "In our tests on oxides of divalent Mn or Ni, the gap in r²SCAN with a U was mostly too narrow, by up to 1.8 eV.", "r²SCAN+U can choose the wrong magnetic order, or give one to a crystal that really has none."], "caution": "The crystal's structure or ground state is in some doubt; see the notes after the results.", "values": {"binding_energy_from_the_valence_band_top_eV": 292.02, "binding_energy_shift_eV": -2.58, "initial_state_part_eV": -3.75, "screening_part_eV": 1.17, "counted_from": "the valence band's top", "reference_counted_from": "the Fermi level"}, "structure": {"cell": {"a": 5.707, "c": 7.367}, "sites": [["K", "2d", "1/3", "2/3", 0.3442], ["Ba", "1a", 0, 0, 0], ["Mn", "1b", 0, 0, 0.5], ["V", "2d", "1/3", "2/3", 0.7695], ["O", "2d", "1/3", "2/3", 0.9968], ["O", "6i", 0.1697, 0.8303, 0.6877]], "relaxed_in": "r²SCAN+U (U = 1.7 eV on Mn and 1 eV on V)", "starting_structure": "a measured one from the Crystallography Open Database"}, "ground_state": {"method": "r²SCAN+U", "program": "our DFT code", "energy_above_hull_meV_per_atom": 0, "magnetic_order": "ferromagnetic", "kind_of_order_is_decided_in_this_method": false}, "notes_on_the_results": {"notes": ["The spins were started in the crystal's ferromagnetic order, but without its U. The reference, potassium, is calculated with no moments allowed, so any shift includes what the moments themselves do.", "The remaining notes are on the crystal's structure and ground state.", "The magnetic order is undecided, since the lowest states are too close to rank with confidence.", "The gap depends on the order: in r²SCAN+U and on the same k-points, another state, with opposed spins and no net moment, has a gap that is 0.05 eV wider."]}, "run_times": {"this_property": ["Our DFT code, PBEsol+U DFPT permittivity and Born charges with their ground state (14 atoms, 100 k-points, further k-points of its own for the field's response, spin-polarised): 22 s on 16 vCPUs (AMD EPYC).", "pydefect, image-charge correction: 2 s on 4 vCPUs (AMD EPYC).", "Its runs, timed or not, include those on its reference."]}}